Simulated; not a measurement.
{"formula": "Ba3Ga2Al4", "space_group": "P-6m2", "property": "magnetic moments under pressure", "method": {"name": "r²SCAN, from cells of slightly less and more volume with the shape and atoms relaxed, at 0 K", "program": "dft", "known_error": "In our tests of r²SCAN on three strongly magnetic metals, the net moment's fall with pressure was within 12% of the measured one in two of them, but three times too small in YFe₂, and in 29 crystals whose d ln m/d ln V was 1 or more, another meta-GGA found no magnetic order in half, and typically differed by a factor of two in the rest."}, "caution": "The crystal's structure or ground state is in some doubt; see the notes after the results.", "values": {"log_moment_slope_with_log_volume": -1.89, "hydrostatic_bulk_modulus_GPa": 37.9}, "structure": {"cell": {"a": 4.53, "c": 30.896}, "sites": [["Ba", "2g", 0, 0, 0.0809], ["Ba", "2g", 0, 0, 0.2503], ["Ba", "2g", 0, 0, 0.4154], ["Ga", "1c", "1/3", "2/3", 0], ["Ga", "1e", "2/3", "1/3", 0], ["Ga", "2h", "1/3", "2/3", 0.3329], ["Al", "1d", "1/3", "2/3", 0.5], ["Al", "1f", "2/3", "1/3", 0.5], ["Al", "2h", "1/3", "2/3", 0.1657], ["Al", "2i", "2/3", "1/3", 0.1657], ["Al", "2i", "2/3", "1/3", 0.3329]], "relaxed_in": "r²SCAN", "starting_structure": "a calculated one from the Alexandria database"}, "ground_state": {"method": "r²SCAN", "program": "dft", "energy_above_hull_meV_per_atom": 31, "magnetic_order": "ferrimagnetic", "kind_of_order_is_decided_in_this_method": false}, "notes_on_the_results": {"notes": ["With 2% less and more volume (steps of 0.02 in ln V), and the shape and atoms relaxed, in the same magnetic order, the pressure changes by +0.79 and −0.73 GPa, which is a bulk modulus of 37.9 GPa. Each 1% of volume changes a by 0.26% and c by 0.47%.", "The integral of the spin density's size, which is 0.22 μB per atom, changes by +3.69% when squeezed and by −3.87% when stretched, so d ln m/d ln V is −1.89. The net moment changes by +0.007 and −0.008 μB per formula unit.", "The remaining notes are on the crystal's structure and ground state.", "The magnetic order is undecided, since a rougher run with opposed spins, which are slight within the atomic spheres, ended near or below parallel spins and wasn't followed up. DFT often gives a metal weak moments that the real one lacks, so this one's may not be real."]}, "run_times": {"this_property": ["r²SCAN relaxation in a fixed cell, 5 runs (18 atoms, 242 k-points, spin-polarised): from 85 s (2 steps) to 2.2 min (3 steps) on 16 vCPUs (Intel Xeon), summing to 9.0 min."]}}